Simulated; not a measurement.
{"formula": "Ba2AgF8", "space_group": "Immm", "property": "Raman spectrum", "method": {"name": "harmonic modes at Γ, from force constants by displacements in r²SCAN, and Raman tensors by perturbation theory in PBEsol, with Placzek's formula for a powder's areas at 532 nm and 300 K, off resonance", "program": "The DFT code, with our own scripts for the modes, their symmetries and their areas", "known_error": "In our tests on 11 magnets with a gap, ten of them with a U, half of 62 measured Raman lines were met within 1.2%, and nine in ten within 3.8%."}, "notes": ["Strongest means of largest area. Widths aren't calculated, and a narrow line may stand taller.", "At third order the DFT code takes a magnet only in a GGA without a U, whose gap is usually far too narrow, and the response may then be several times too large. So the lines' areas, the permittivity and any longitudinal frequency are unsettled, and nothing that rests on them counts as a value.", "Only a few kinds of bond are examined in naming a mode's motion, so it may also stretch others.", "The magnetic order has less symmetry than the atoms, and the modes are averaged over its domains, so any splitting that it causes is left out.", "Scattering by magnons is left out.", "The remaining notes are on the crystal's structure and ground state.", "Where the moments lie on non-metals, the gap in r²SCAN can be far narrower than a hybrid functional's.", "r²SCAN can choose the wrong magnetic order, or give one to a crystal that really has none."], "caution": "Some of these results are doubtful; see the notes after them.", "values": {"lines_allowed_by_symmetry": 15, "strongest_line_cm-1": null, "strongest_line_percent_of_area": null, "strongest_line_efficiency_1e-9_per_cm_per_sr": null, "total_efficiency_1e-9_per_cm_per_sr": null, "lines": [{"frequency_cm-1": 78, "symmetry": "B3g", "area_percent_of_strongest": null, "kinetic_energy_and_motion": "F 94%; turns AgF₄ groups"}, {"frequency_cm-1": 78, "symmetry": "B1g", "area_percent_of_strongest": null, "kinetic_energy_and_motion": "F 100%"}, {"frequency_cm-1": 94, "symmetry": "B2g", "area_percent_of_strongest": null, "kinetic_energy_and_motion": "Ba 97%"}, {"frequency_cm-1": 107, "symmetry": "B3g", "area_percent_of_strongest": null, "kinetic_energy_and_motion": "Ba 88%"}, {"frequency_cm-1": 126, "symmetry": "Ag", "area_percent_of_strongest": null, "kinetic_energy_and_motion": "Ba 98%"}, {"frequency_cm-1": 174, "symmetry": "B2g", "area_percent_of_strongest": null, "kinetic_energy_and_motion": "F 100%; turns AgF₄ groups"}, {"frequency_cm-1": 199, "symmetry": "Ag", "area_percent_of_strongest": null, "kinetic_energy_and_motion": "F 99%"}, {"frequency_cm-1": 207, "symmetry": "B3g", "area_percent_of_strongest": null, "kinetic_energy_and_motion": "F 96%"}, {"frequency_cm-1": 217, "symmetry": "B1g", "area_percent_of_strongest": null, "kinetic_energy_and_motion": "F 100%"}, {"frequency_cm-1": 221, "symmetry": "B2g", "area_percent_of_strongest": null, "kinetic_energy_and_motion": "F 97%"}, {"frequency_cm-1": 261, "symmetry": "Ag", "area_percent_of_strongest": null, "kinetic_energy_and_motion": "F 99%; bends AgF₄ groups"}, {"frequency_cm-1": 264, "symmetry": "B3g", "area_percent_of_strongest": null, "kinetic_energy_and_motion": "F 98%"}, {"frequency_cm-1": 350, "symmetry": "Ag", "area_percent_of_strongest": null, "kinetic_energy_and_motion": "F 99%"}, {"frequency_cm-1": 454, "symmetry": "B3g", "area_percent_of_strongest": null, "kinetic_energy_and_motion": "F 100%; stretches Ag–F antisymmetrically"}, {"frequency_cm-1": 503, "symmetry": "Ag", "area_percent_of_strongest": null, "kinetic_energy_and_motion": "F 100%; stretches Ag–F symmetrically"}], "optical_modes_by_where_symmetry_allows_them": {"Raman": "5Ag + 2B1g + 3B2g + 5B3g", "infrared": "5B1u + 5B2u + 4B3u", "neither Raman nor infrared": "Au"}, "mean_electronic_permittivity_in_PBEsol": null}, "structure": {"cell": {"a": 4.692, "b": 5.313, "c": 13.539}, "sites": [["Ag", "2a", 0, 0, 0], ["Ba", "4i", 0, 0, 0.3189], ["F", "4h", 0, 0.1891, 0.5], ["F", "4j", 0.5, 0, 0.2204], ["F", "8l", 0, 0.2412, 0.1072]], "relaxed_in": "r²SCAN", "starting_structure": "a calculated one from the Alexandria database"}, "ground_state": {"method": "r²SCAN", "program": "dft", "energy_above_hull_meV_per_atom": 40, "magnetic_order": "antiferromagnetic"}, "notes_on_the_results": {"notes": ["By the unsettled areas, the line of largest area, at 350 cm⁻¹ and of symmetry Ag, has an efficiency of 20948 × 10⁻⁹ per cm and steradian, and 42% of the area of all the lines. Together, they have 50087 × 10⁻⁹ per cm and steradian.", "The line at 78 cm⁻¹ is 72% as strong as the strongest, so the calculation's error could make them change places.", "In the vibration at 350 cm⁻¹, with the largest move of an atom taken as 0.1 Å, the first-order changes of length include 0.00 to +0.04 Å for Ba–F (2.65 to 3.14 Å long, and changing most at 2.65).", "For the three strongest lines by the unsettled areas, the sites with at least 15% of the kinetic energy are: F1 (99%) in the Ag line at 350 cm⁻¹; F1 (55%) and F3 (45%) in the B1g line at 78 cm⁻¹; Ba (98%) in the Ag line at 126 cm⁻¹. An element's sites are numbered in the structure's order.", "With a least direct gap of only 0.85 eV in PBEsol, the Raman strengths are rough, and in our test a gap of 1.2 eV gave ZnO the wrong strongest line. They grow fast as a gap narrows, so any error in the gap shows in them, and a laser of 2.33 eV that is near the real gap, or above it, gives other strengths, by resonance.", "A separate calculation of its harmonic spectrum, by frozen waves, found no imaginary mode at its own wavevectors.", "The remaining notes are on the crystal's structure and ground state.", "Started from a learned potential's guess instead, DFT relaxes the crystal into another form, with space group C2/m and 15.28 Å³ per atom, which is 29 meV per atom lower, and which the energy above the hull doesn't count."]}, "run_times": {"this_property": ["r²SCAN finite-difference Γ-point phonons with their ground state, 2 runs (22 atoms, spin-polarised): 8.0 min (72 k-points) and 51 min (288 k-points) on 16 vCPUs.", "PBEsol single point, 2 runs (22 atoms, 30 k-points, spin-polarised): 19 to 30 s each on 4 vCPUs.", "PBEsol single point (22 atoms, 135 k-points, spin-polarised): 26 s on 16 vCPUs (Intel Xeon).", "PBEsol DFPT Raman tensors and χ⁽²⁾ with their ground state (22 atoms, 75 k-points, 144-point k-mesh for the field's response in a reduced basis, spin-polarised): 83 min on 16 vCPUs (Intel Xeon).", "PBEsol single point with band energies, 2 runs (22 atoms, 135 k-points, spin-polarised): 29 s (bands at 24 k-points) and 89 s (bands at 139 k-points) on 16 vCPUs (Intel Xeon).", "Together these used 39 vCPU-hours."]}}